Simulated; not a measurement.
{"reaction": "[Al(H₂O)₆]³⁺ + CO₃²⁻ ⇌ [Al(HCO₃)(OH)(H₂O)₄]⁺ + H₂O", "what": "Binding of CO₃²⁻, to give Al(III) with 1 × carbonate, at a net charge of +1", "ligand": {"name": "carbonate", "as_a_neutral_molecule": "H₂CO₃", "SMILES_without_its_movable_protons,_and_with_its_donors_numbered": "[O-:1]C([O-:2])=[O:3]"}, "about": "An equilibrium in water at 25 °C and infinite dilution, of the sort that decides what wet etches, cleans and polishes dissolve and keep in solution. A complex here has one central atom, and is given in its lowest form found, with whatever number of bound waters that has. Ions and ligands are crossed to fill series, so many of these species would really precipitate, polymerise or react further, or form too slowly to be seen, and none of that is considered.", "series": ["Binding of CO₃²⁻, to give M(III) with 1 × carbonate, at a net charge of +1", "Binding of L, with a charge of −2, to give Al(III) with 1 × L, at a net charge of +1", "Binding of CO₃²⁻, to give Al(III) with n × carbonate, at a net charge of +3 − 2n"], "method": {"solvent": "There are two models of the water, both inside a continuum. The fuller one gives each solute 12 explicit outer waters, beyond any that are bound to its centre. The other has no outer waters. The continuum has no hydrogen bonds, and hydrates small or highly charged ions too weakly, so without outer waters a reaction that neutralises charge is often too favourable by many powers of ten.", "structures": "The learned potential OrbMol-v2, with a cheap continuum and corrections from DFT, searched the number of bound waters, the donors, the protons' places, the shape and the conformation. The lowest forms were then relaxed in B3LYP-D4 by PySCF, in C-PCM water with SMD's radii, with def2-SVP on H to F, def2-TZVP on heavier atoms (less the main groups' f functions), and diffuse functions on N, chalcogens and halogens. They were ranked by their free energy in ωB97M-V, the main method, less 8 kJ/mol for each bound water, which is our estimate of its gain from outer waters. The lowest was given outer waters, as were any close second and any likely form with one or two more bound waters, which may last only among outer ones. The lowest of those was then taken, by that method and the potential's vibrations, or by DFT's own where those were in doubt. It's used in every method. The model with no outer waters uses the form from which that cluster was begun, which needn't be its own lowest. Except under its clusters, a species is described below as it is with no outer waters.", "outer_waters": "The learned potential searched about 250 arrangements of the outer waters on that form, and B3LYP-D4 relaxed the whole of the likeliest cluster in which the solute keeps its protons and ligands. Its vibrations are from one-sided differences of DFT's forces, less the potential's estimate of their anharmonic error. A solute X has the chemical potential of X(H₂O)₁₂, less that of (H₂O)₁₂ at a twelfth of the liquid's concentration. One minimum so stands for the liquid's many arrangements. Bound waters may come off as it relaxes, which leaves more than 12 outer ones, and those further ones are subtracted at water's own chemical potential. The solute's conformation isn't searched again among the waters, so it may keep an inner hydrogen bond that they would really open. A free ligand, or an ion with only water's ligands, usually has the mean of two or three independent searches. Any CCSD(T) value with outer waters is ωB97M-V's, plus what CCSD(T) changes in the reaction without them, in which each proton is for this counted as H₃O⁺ less H₂O. There is none if a species has another form among the waters.", "free_energies": "All methods share the terms for nuclear motion: a rigid rotor with B3LYP-D4's unscaled harmonic vibrations, from differences of its forces, with Grimme's free-rotor entropy for modes under about 100 cm⁻¹. Small imaginary wavenumbers, which waters' nearly free turns often give, count as real. The terms include the spin's multiplicity and the symmetry number, which for a complex and its clusters is that of its donors on the nearest ideal polyhedron, halved if it's chiral and its ligand isn't. A linear complex has the whole molecule's, if that is larger. Other forms, conformers and orbital degeneracy aren't counted. Solutes are at 1 mol/L, and water is the pure liquid.", "energies": "Final energies are single points by PySCF, in the def2-TZVPD basis with density fitting, in SMD's continuum of water at 25 °C, with SMD18's radii for Br and I and at least 2 Å for each metal. Elements past Kr have def2's scalar-relativistic core potentials, and there is no other relativity, no spin–orbit coupling and no counterpoise correction. The second continuum is C-PCM, with 1.2 times the van der Waals radii (1.32 Å for H, and at least 2.4 Å for metals) and no surface tensions. The values in a vacuum are on the same structures. There most ions with two or more negative charges don't bind their last electrons, which only the basis holds in. CCSD(T) is a composite estimate of its basis limit in a vacuum, with ωB97M-V's solvation energy added: Hartree–Fock in quadruple zeta, MP2's correlation extrapolated from triple and quadruple zeta (both by PySCF), and Psi4's DLPNO-CCSD(T) less its local MP2 in triple zeta, with its normal cut-offs, but for a tight one on pairs and looser ones on triples. The bases are jun-cc-pV(n+d)Z for H, B to F and Al to Cl, cc-pwCVnZ for the d block, and aug-cc-pwCVnZ less its highest diffuse shell for the heavier p block, with core potentials from Cu on. The d block's outer cores and the heavier p block's d shells are correlated, and other cores are frozen. On 14 small reactions of ours, the local approximation was 0.014 eV (0.6% of their mean size) from canonical CCSD(T) on average, and at most 0.04 eV (3%), and bound every complex a little too weakly.", "water": "With outer waters, a water molecule's chemical potential is the step from (H₂O)₁₂ to (H₂O)₁₃, by the means of about 16 searches of each. Without them, it's that of one molecule in the continuum, at 55.34 mol/L.", "properties": "Charges, spins and Wiberg's bond orders are of ωB97M-V's orbitals in SMD, in intrinsic atomic orbitals that are built on the free atoms' Hartree–Fock orbitals. The frontier levels are that calculation's too, where the lowest empty one is often a diffuse state, and the dipole is about the centre of mass.", "tests": "Of 464 species that were searched again with twice the starts, 13 came out over 14 kJ/mol lower with outer waters, which is 2.5 powers of ten in a constant, and 13 as much higher. The largest fall was 25 kJ/mol. Of 925 searches of outer waters on ions that had several, 1 ended over 25 kJ/mol above their middle one, or the lower of two. Such a stray is left out, but wouldn't be noticed in a complex with a ligand, which nearly always has only one. In 189 reactions with no outer waters, ωB97M-V/def2-QZVPPD was 2.9 kJ/mol from the main method on average (4.2% of their free energies' mean size). In 189 reactions with no outer waters, ωB97M-V by Psi4 was 0.9 kJ/mol from the main method on average (1.3% of their free energies' mean size).", "runs": "The runs below include those on rival forms, whose warnings needn't apply to the forms that are used."}, "results": [{"model": "with 12 outer waters", "equation": "[Al(H₂O)₆]³⁺ + CO₃²⁻ ⇌ [Al(HCO₃)(OH)(H₂O)₄]⁺ + H₂O", "known_error": "Against 553 binding constants that were measured, or follow from measured constants, ωB97M-V's values with 12 outer waters were 2.5 powers of ten off on average (50% of their mean size), with a mean error of +1.8. The other methods' average misses were: PBE0-D3(BJ) 3.3, r²SCAN-D4 2.9, CCSD(T) 2.5 (on 131). Between like-charged cases that differ only in the ion or the ligand, the 2741 changes were off by 67% of their measured mean size, and 92% of the 1754 of a power of ten or more had the right sign. Within one oxidation state, the 2708 changes were off by 67% of their measured mean size, and 92% of the 1736 of a power of ten or more had the right sign. The check of ωB97M-V, whose marks were 2 powers of ten, 50% and 85%, was missed. For the 172 with a ligand that we class, like this one, as binding by two donors, the mean error was +2.3, with a standard deviation of 1.8. For the 22 with this case's charges, the mean error was +1.6, with a standard deviation of 1.7. For the 10 with this ion, the mean error was +3.8, with a standard deviation of 4.7. For the 5 with this ligand, the mean error was +3.2, with a standard deviation of 1.6.", "scatter": "Independent searches of one solute's outer waters scatter by about 6 kJ/mol, which here is a standard deviation of about 1.3 in the value.", "log₁₀ K of binding": {"ωB97M-V": 9.4, "PBE0-D3(BJ)": 10.0, "r²SCAN-D4": 9.1, "CCSD(T)": 10.6}, "agreement": "The 4 methods agree in sign, and span 1.5, or 16% of ωB97M-V's value. They share the structures and the model of the water, whose errors aren't in that spread."}, {"model": "with no outer waters", "equation": "[Al(H₂O)₆]³⁺ + CO₃²⁻ ⇌ [Al(HCO₃)(OH)(H₂O)₄]⁺ + H₂O", "known_error": "Against 553 binding constants that were measured, or follow from measured constants, ωB97M-V's values with no outer waters were 9.3 powers of ten off on average (185% of their mean size), with a mean error of +9.3. The other methods' average misses were: PBE0-D3(BJ) 10.0, r²SCAN-D4 10.1, LC-ωPBE-D3(BJ) 10.4, CCSD(T) 9.1 (on 188). Between like-charged cases that differ only in the ion or the ligand, the 2741 changes were off by 121% of their measured mean size, and 93% of the 1754 of a power of ten or more had the right sign. Within one oxidation state, the 2708 changes were off by 120% of their measured mean size, and 93% of the 1736 of a power of ten or more had the right sign. The check of ωB97M-V, whose marks were 2 powers of ten, 50% and 85%, was missed. For the 172 with a ligand that we class, like this one, as binding by two donors, the mean error was +9.8, with a standard deviation of 4.6. For the 22 with this case's charges, the mean error was +14.4, with a standard deviation of 6.3. For the 10 with this ion, the mean error was +20.4, with a standard deviation of 11.9. For the 5 with this ligand, the mean error was +12.5, with a standard deviation of 2.1.", "log₁₀ K of binding": {"ωB97M-V": 29.5, "PBE0-D3(BJ)": 29.9, "r²SCAN-D4": 30.4, "LC-ωPBE-D3(BJ)": 28.9, "CCSD(T)": 30.6}, "agreement": "The 5 methods agree in sign, and span 1.7, or 6% of ωB97M-V's value. They share the structures and the model of the water, whose errors aren't in that spread.", "in_another_continuum": {"ωB97M-V in C-PCM": 49.1}}], "free_energy's_parts_kJ_per_mol": {"ωB97M-V energy in a vacuum": -2851.9, "ωB97M-V SMD solvation": 2672.6, "B3LYP-D4 nuclear motion, with spin and symmetry": 11.2, "total with no outer waters": -168.1, "ωB97M-V change to the model with outer waters": 114.5, "total with 12 outer waters": -53.6}, "species": [{"species": "[Al(H₂O)₆]³⁺", "spin": "singlet", "coordination_number": 6, "shape": "octahedral", "bonds_to_the_centre": [{"donor": "H₂O", "B3LYP-D4_lengths_Å": [1.901, 1.901, 1.902, 1.902, 1.902, 1.903], "ωB97M-V_bond_orders": [0.38, 0.38, 0.38, 0.38, 0.37, 0.38]}], "ωB97M-V_charges_e": {"Al": 1.6, "H₂O, on average": 0.23}, "most_positive_proton": {"on": "O", "ωB97M-V_charge_e": 0.462, "B3LYP-D4_bond_length_Å": 0.973}, "ωB97M-V_levels_eV": {"highest filled": -13.354, "lowest empty": 0.156}, "ωB97M-V_dipole_D": 2.11, "ωB97M-V_SMD_solvation_energy_kJ_per_mol": -1971.8, "CCSD_T1_diagnostic": 0.008, "B3LYP-D4_zero_point_energy_kJ_per_mol": 400.5, "B3LYP-D4_symmetric_stretch_of_the_bonds_to_the_centre_cm⁻¹": 475, "symmetry_number": 24, "searched": {"relaxations by the learned potential": 264, "constitutions ranked by DFT": 7, "forms that DFT began to relax": 2}, "its_clusters_with_outer_waters": [{"hydrogen_bonds_given_to_the_outer_waters": 12, "hydrogen_bonds_taken_from_them": 1, "ωB97M-V_charge_on_them_e": 1.05, "B3LYP-D4_bonds_to_the_centre_Å": {"H₂O": [1.897, 1.899, 1.904, 1.906, 1.91, 1.936]}, "ωB97M-V_chemical_potential_less_that_with_no_outer_waters_kJ_per_mol": -100.9}, {"hydrogen_bonds_given_to_the_outer_waters": 12, "hydrogen_bonds_taken_from_them": 1, "ωB97M-V_charge_on_them_e": 1.06, "B3LYP-D4_bonds_to_the_centre_Å": {"H₂O": [1.897, 1.903, 1.908, 1.912, 1.913, 1.917]}, "ωB97M-V_chemical_potential_less_that_with_no_outer_waters_kJ_per_mol": -102.1}, {"hydrogen_bonds_given_to_the_outer_waters": 12, "hydrogen_bonds_taken_from_them": 1, "ωB97M-V_charge_on_them_e": 1.04, "B3LYP-D4_bonds_to_the_centre_Å": {"H₂O": [1.903, 1.906, 1.907, 1.907, 1.916, 1.925]}, "ωB97M-V_chemical_potential_less_that_with_no_outer_waters_kJ_per_mol": -100.4}]}, {"species": "CO₃²⁻", "spin": "singlet", "ωB97M-V_most_negative_donor's_charge_e": -0.93, "ωB97M-V_levels_eV": {"highest filled": -8.103, "lowest empty": 1.216}, "ωB97M-V_dipole_D": 0.0, "ωB97M-V_SMD_solvation_energy_kJ_per_mol": -1076.3, "CCSD_T1_diagnostic": 0.0202, "B3LYP-D4_zero_point_energy_kJ_per_mol": 35.7, "symmetry_number": 6, "searched": {"relaxations by the learned potential": 132, "constitutions ranked by DFT": 1, "forms that DFT began to relax": 3}, "its_clusters_with_outer_waters": [{"hydrogen_bonds_given_to_the_outer_waters": 0, "hydrogen_bonds_taken_from_them": 8, "ωB97M-V_charge_on_them_e": -0.66, "ωB97M-V_chemical_potential_less_that_with_no_outer_waters_kJ_per_mol": -55.6}, {"hydrogen_bonds_given_to_the_outer_waters": 0, "hydrogen_bonds_taken_from_them": 8, "ωB97M-V_charge_on_them_e": -0.66, "ωB97M-V_chemical_potential_less_that_with_no_outer_waters_kJ_per_mol": -47.8}, {"hydrogen_bonds_given_to_the_outer_waters": 0, "hydrogen_bonds_taken_from_them": 7, "ωB97M-V_charge_on_them_e": -0.65, "ωB97M-V_chemical_potential_less_that_with_no_outer_waters_kJ_per_mol": -48.0}]}, {"species": "[Al(HCO₃)(OH)(H₂O)₄]⁺", "spin": "singlet", "coordination_number": 6, "shape": "octahedral", "opposite_each_other": ["H₂O and H₂O", "H₂O and H₂O", "O of HCO₃ and OH"], "bonds_to_the_centre": [{"donor": "O of HCO₃", "B3LYP-D4_lengths_Å": [1.877], "ωB97M-V_bond_orders": [0.42]}, {"donor": "OH", "B3LYP-D4_lengths_Å": [1.773], "ωB97M-V_bond_orders": [0.59]}, {"donor": "H₂O", "B3LYP-D4_lengths_Å": [1.948, 1.962, 1.972, 1.975], "ωB97M-V_bond_orders": [0.35, 0.33, 0.33, 0.33]}], "ωB97M-V_charges_e": {"Al": 1.5, "HCO₃": -0.61, "H₂O, on average": 0.18, "OH": -0.62}, "the_ligands'_movable_protons_are_on": {"O": 1}, "most_positive_proton": {"on": "O", "ωB97M-V_charge_e": 0.448, "B3LYP-D4_bond_length_Å": 0.972}, "ωB97M-V_levels_eV": {"highest filled": -10.849, "lowest empty": 0.416}, "ωB97M-V_dipole_D": 5.64, "ωB97M-V_SMD_solvation_energy_kJ_per_mol": -344.7, "CCSD_T1_diagnostic": 0.0119, "B3LYP-D4_zero_point_energy_kJ_per_mol": 377.2, "symmetry_number": 4, "searched": {"relaxations by the learned potential": 176, "constitutions ranked by DFT": 18, "forms that DFT began to relax": 9}, "other_forms": [{"form": "[Al(CO₃)(H₂O)₄]⁺", "spin": "singlet", "shape": "octahedral", "donors": {"O of CO₃": 2, "H₂O": 4}, "free_energy_above_it_with_no_outer_waters_kJ_per_mol": {"ωB97M-V": 12.4, "PBE0-D3(BJ)": 14.0, "r²SCAN-D4": 17.5, "LC-ωPBE-D3(BJ)": 9.1}}, {"form": "[Al(HCO₃)(OH)(H₂O)₃]⁺", "spin": "singlet", "shape": "trigonal bipyramidal", "donors": {"O of HCO₃": 1, "H₂O": 3, "OH": 1}, "the_ligands'_movable_protons_are_on": {"O": 1}, "free_energy_above_it_with_no_outer_waters_kJ_per_mol": {"ωB97M-V": 17.2, "PBE0-D3(BJ)": 13.4, "r²SCAN-D4": 18.8, "LC-ωPBE-D3(BJ)": 14.4}}], "B3LYP-D4_harmonic_wavenumbers_cm⁻¹": "41 66 104 130 144 160 164 190 193 205 229 235 250 278 289 293 296 312 362 388 395 399 413 459 486 493 631 660 669 671 690 703 723 758 817 982 1092 1206 1421 1570 1576 1580 1591 1654 3067 3737 3737 3739 3743 3786 3812 3812 3815 3853", "B3LYP-D4_atoms_Å": "Al 0.000 0.000 0.000; O 2.303 1.537 -1.848; C 2.286 0.295 -1.778; O 1.459 -0.413 -1.106; O 3.191 -0.438 -2.442; O -1.117 -0.140 -1.623; O -0.129 -1.942 0.251; O 1.311 0.162 1.465; O -1.410 0.194 1.058; O 0.245 1.904 -0.330; H 3.790 0.153 -2.931; H -0.797 -0.665 -2.375; H -2.053 -0.367 -1.494; H 0.649 -2.499 0.080; H -0.528 -2.254 1.080; H 2.156 -0.314 1.406; H 0.981 0.047 2.372; H -1.577 1.078 1.405; H -0.511 2.374 -0.718; H 1.028 2.025 -0.950", "its_clusters_with_outer_waters": [{"hydrogen_bonds_given_to_the_outer_waters": 9, "hydrogen_bonds_taken_from_them": 4, "ωB97M-V_charge_on_them_e": 0.42, "B3LYP-D4_bonds_to_the_centre_Å": {"O of HCO₃": [1.886], "OH": [1.821], "H₂O": [1.931, 1.942, 1.948, 1.955]}, "ωB97M-V_chemical_potential_less_that_with_no_outer_waters_kJ_per_mol": -46.1}], "the_first_cluster's_B3LYP-D4_atoms_Å": "Al 0.000 0.000 0.000; O 1.593 1.690 -2.406; C 1.954 0.524 -2.121; O 1.444 -0.191 -1.197; O 2.940 -0.078 -2.783; O -1.121 -0.539 -1.509; O 0.334 -1.854 0.472; O 1.302 0.554 1.314; O -1.442 0.066 1.110; O -0.227 1.866 -0.510; H 3.350 0.489 -3.516; H -0.802 -1.166 -2.205; H -2.092 -0.609 -1.393; H 0.660 -2.528 -0.185; H -0.297 -2.273 1.100; H 2.167 0.052 1.292; H 1.038 0.640 2.270; H -1.509 0.859 1.680; H -1.154 2.147 -0.757; H 0.367 2.054 -1.284; O -1.544 -2.188 2.413; H -2.398 -2.638 2.332; H -1.651 -1.281 1.982; O 3.832 -2.248 -1.097; H 3.696 -1.526 -1.741; H 3.007 -2.775 -1.175; O -1.543 2.266 2.888; H -0.759 1.877 3.339; H -1.210 3.064 2.451; O -2.755 2.561 -1.067; H -3.221 1.704 -0.919; H -2.896 2.771 -2.002; O -3.563 0.009 -0.440; H -2.876 0.003 0.293; H -4.361 -0.413 -0.091; O 0.589 0.830 3.885; H 1.265 1.177 4.487; H 0.276 -0.030 4.278; O -0.394 -1.517 4.788; H -0.839 -1.850 3.967; H 0.293 -2.170 4.986; O 4.120 1.272 -4.686; H 3.657 2.147 -4.679; H 3.936 0.889 -5.558; O -0.015 -2.161 -3.373; H 0.587 -1.637 -3.928; H -0.588 -2.636 -3.996; O 3.619 -0.765 1.214; H 3.719 -1.376 1.960; H 3.689 -1.334 0.404; O 1.322 -3.486 -1.374; H 0.868 -3.141 -2.179; H 1.148 -4.439 -1.349; O 2.564 3.455 -4.250; H 2.996 4.188 -3.786; H 2.194 2.877 -3.540"}], "run_times": ["a search by a learned potential (OrbMol-v2, with a cheap continuum), with single points by B3LYP-D4 in C-PCM water in PySCF, 3 runs (3 to 22 atoms): 18 to 154 s each on 8 vCPUs (AMD EPYC).", "relaxation of the likeliest forms by B3LYP-D4 in C-PCM water, in PySCF, 2 runs (19 to 20 atoms): 181 to 572 s each on 8 vCPUs (AMD EPYC).", "a search by a learned potential (OrbMol-v2, with a cheap continuum), with single points and forces by B3LYP-D4 in C-PCM water in PySCF, 2 runs (20 to 22 atoms): 209 to 535 s each on 8 vCPUs (AMD EPYC).", "relaxation of the likeliest forms by B3LYP-D4 in C-PCM water, in PySCF, 2 runs (3 to 4 atoms): 17 to 41 s each on 4 vCPUs (AMD EPYC, Intel Xeon).", "vibrations by B3LYP-D4 in C-PCM water, in PySCF, 2 runs (3 to 4 atoms): 5 to 15 s each on 4 vCPUs (AMD EPYC, Intel Xeon).", "def2-TZVPD single points in PySCF, in four functionals in SMD water, and in ωB97M-V also in C-PCM and a vacuum, 8 runs (3 to 20 atoms): 11 to 694 s each on 4 vCPUs (AMD EPYC, Intel Xeon).", "vibrations by B3LYP-D4 in C-PCM water, in PySCF, 4 runs (17 to 20 atoms): 201 to 528 s each on 16 vCPUs (AMD EPYC, Intel Xeon).", "a search of outer waters by a learned potential (OrbMol-v2, with a cheap continuum), 7 runs (40 to 56 atoms): 610 to 1,317 s each on 32 vCPUs (AMD EPYC).", "relaxation with outer waters by B3LYP-D4 in C-PCM water, in PySCF, 7 runs (40 to 56 atoms): 580 to 1,426 s each on 16 vCPUs (AMD EPYC, Intel Xeon).", "vibrations with outer waters by B3LYP-D4 in C-PCM water, in PySCF, 11 runs (40 to 56 atoms): 899 to 2,514 s each on 32 vCPUs (AMD EPYC, Intel Xeon).", "def2-TZVPD single points in PySCF, in three functionals in SMD water, 3 runs (55 atoms): 827 to 2,255 s each on 16 vCPUs (AMD EPYC).", "def2-TZVPD single points in PySCF, in three functionals in SMD water, 3 runs (40 atoms): 715 to 918 s each on 8 vCPUs (AMD EPYC, Intel Xeon).", "def2-TZVPD single points in PySCF, in three functionals in SMD water (56 atoms): 764 s on 32 vCPUs (Intel Xeon)."]}